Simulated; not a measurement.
{"formula": "Bi2MgO4", "space_group": "C2/m", "property": "point defect", "of": {"defect": "Al on Mg's site"}, "method": {"name": "r²SCAN supercell at one k-point, searched from several starting structures in PBEsol, corrected for its size, and set against HSE06's band edges", "program": "VASP 6.6.1, with our DFT code for the band edges and the permittivity, and pydefect 0.10.1 for the correction"}, "notes": ["Charges from +1 to −1 were calculated, in a supercell of 56 atoms whose images lie 9.5 Å apart. There, at one mean-value k-point, away from Γ, VASP relaxed eleven defect structures with PBEsol, and then, with r²SCAN, the best at each charge that the defect held. A relaxation stops, often at its first step in the second functional, once it is predicted to gain under 4 meV more in the first or 8 meV in the second, and that gain is counted. One that runs out of steps may have up to 50 meV left. The size correction (after Kumagai and Oba) uses a static permittivity of 8 to 42 by axis."], "caution": "Some of these results are doubtful; see the notes after them.", "structure": {"cell": {"a": 10.306, "b": 3.365, "c": 6.701, "beta": 115.17}, "sites": [["Bi", "4i", 0.2051, 0, 0.2265], ["Mg", "2c", 0, 0, 0.5], ["O", "4i", 0.1679, 0, 0.8056], ["O", "4i", 0.3779, 0, 0.5502]], "relaxed_in": "r²SCAN", "starting_structure": "a calculated one from the Materials Project"}, "values": {"host_band_gap_eV": 3.23, "stable_charges": [1, -1], "further_charges_may_be_stable": true, "transition_levels": [{"charges": "+1/-1", "above_valence_band_eV": 3.21, "below_conduction_band_eV": 0.02}], "formation_energy_with_fermi_level_at_valence_band_top_eV": {"+1": -1.5, "-1": 4.91}, "formation_energy_with_fermi_level_in_mid_gap_eV": 0.11, "growth_for_these_energies": {"favours_the_defect": "most", "chemical_potentials_from_elements_at_0_K_eV": {"Al": -5.21, "Mg": -3.81}, "in_equilibrium_with": ["the phases into which the crystal would decompose, in its place", "elemental Bi", "solid Bi₂O₃ from the Materials Project", "solid MgO from the Materials Project", "solid MgAl₂O₄ from the Materials Project"]}}, "ground_state": {"method": "r²SCAN", "program": "our DFT code", "energy_above_hull_meV_per_atom": 49, "magnetic_order": "none"}, "notes_on_the_results": {"notes": ["Aligned by the mean electrostatic potential, HSE06's valence-band top lies 0.50 eV below r²SCAN's, and its conduction-band bottom 0.21 eV above r²SCAN's, whose gap is 2.53 eV with the supercell's settings. These values leave out spin–orbit coupling, which narrows the ground state's gap by 0.08 eV. Unless it is said below, a deep level stays put while those edges move, so its depth changes by that edge's shift.", "The level (+1/−1) takes more than one electron at once, but there the charge 0 lies 0.01 eV higher by a hydrogen-like estimate, so near that a negative U isn't shown.", "At a charge of +1, it has 6 O at 1.90 to 2.03 Å, where Mg had 6 O at 2.04 to 2.21 Å. At a charge of −1, it has 4 O at 1.78 Å, where Mg had 6 O at 2.04 to 2.21 Å (of which 2 O are now 3.13 Å away), and lies 0.7 Å off the site.", "These energies put the crystal 49 meV per atom above its competing phases of other formulas, so it is taken as level with them, which narrows the chemical potentials' range or fixes them.", "At a charge of −1 the extra electrons spread widely from each of the search's usual starting structures that settled in PBEsol, whose conduction band lies too low. So four distorted starting structures were relaxed again at a k-point where that band lies 0.29 eV higher. The lowest structure that kept those electrons localised was relaxed in r²SCAN at the usual k-point, and kept them there too.", "O₂ is taken as no richer than at 1000 K and 1 bar, and all else is at 0 K. With the Fermi level less than 1.50 eV above the valence-band top its energy is below zero, so it would form until it had pushed the Fermi level back.", "The level (+1/−1) lies so near the conduction-band bottom that the charge −1 may not be stable. Only the nearest neighbours are listed, so longer bonds may be left out. In such a compound of Bi, HSE06's gap may be too wide as well as too narrow, and the levels' depths err with it. The edges' error also passes into the formation energies of charged states, and of those with a shallow or localised carrier.", "The remaining notes are on the crystal's structure and ground state.", "The crystal's relaxation began in space group C2/m with 14 atoms in the primitive cell, and ended within 0.03 Å of a smaller cell in that group.", "Another structure of this formula, one built by analogy with a form of MgSb₂O₄, in space group P4_2/mbc, lies 39 meV per atom below the crystal.", "Without spin–orbit coupling, a wide gap in r²SCAN of an oxide of Bi is typically within about 10% of the measured edge of absorption."], "on_the_method": {"known_error": "Twenty donors' levels were 0.15 eV from measured ones on average, but the seven deeper than 0.1 eV were 0.4 off and the worst 1.4; formation energies were 0.5 eV off for Schottky and Frenkel pairs, nearly all in halides, and a like calculation of neutral oxygen vacancies was 0.8 eV off."}}, "run_times": {"this_property": ["Our DFT code, r²SCAN single point, 2 runs (7 atoms): 7 s (108 k-points) and 19 s (450 k-points) on 4 vCPUs.", "Our DFT code, HSE06 single point with band energies (7 atoms, 108 k-points, bands at 3 k-points): 45 s on 16 vCPUs (Intel Xeon).", "Our DFT code, r²SCAN single point with band energies (7 atoms, 225 k-points, bands at 4 k-points): 9 s on 4 vCPUs (Intel Xeon Platinum 8488C).", "Our DFT code, r²SCAN DFPT Γ-point phonons, permittivity and Born charges with their ground state (7 atoms, 108 k-points, further k-points of its own for the field's response): 13 s on 16 vCPUs (AMD EPYC).", "pydefect, finite-size charge corrections, 11 runs: 2 to 3 s each on 4 vCPUs, summing to 27 s.", "Its runs, timed or not, include those on the perfect crystal, and any on an element, but not those behind its hull of competing phases."]}}